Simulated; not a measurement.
{"formula": "Sc2Ti2CBi2", "space_group": "I4/mmm", "property": "electric field gradients and quadrupole couplings", "method": {"name": "r²SCAN", "program": "dft", "known_error": "In our tests on 74 crystals, none a known magnet or with a U, 83 quadrupole couplings lay typically 10% from the measured ones, but small ones can be far off, and in four salts with nearly degenerate d orbitals Fe's Mössbauer splittings were mostly 1.6 to 3 times too large."}, "notes": ["The gradients are for atoms at rest. Vzz is the tensor's principal value of largest size. A coupling is the size of eQVzz/h, for the isotope's tabulated quadrupole moment Q (Stone, IAEA, INDC(NDS)-0833, 2021, and for Bi arXiv:2503.19488). The gradients are calculated with harder PAW data than usual, which can change the gradients at elements other than Bi by about a tenth.", "Spin–orbit coupling is left out, which can move the gradients at and beside Bi. In our tests it moved some heavy elements' by next to nothing, and Bi's in Bi₂Se₃ by over half.", "The gradients are those of the magnetic state, whose order, uneven filling of the orbitals or slight distortion can give a site a gradient or an asymmetry that the structure's symmetry forbids. Where it makes a site's atoms differ, the largest is given. An NQR line leaves out the hyperfine field of that order, which would split it."], "caution": "Some of these results are doubtful; see the notes after them.", "values": {"sites": {"Sc": {"Vzz_1e21_V_per_m2": -4.73, "asymmetry": 0.01, "isotope": "45Sc", "quadrupole_coupling_size_MHz": 25.2, "highest_NQR_line_MHz": 5.4}, "Ti": {"Vzz_1e21_V_per_m2": -10.4, "asymmetry": 0.22, "isotope": "49Ti", "quadrupole_coupling_size_MHz": 62.2, "highest_NQR_line_MHz": 13.3}, "C": {"Vzz_1e21_V_per_m2": 0.54, "asymmetry": 0.16}, "Bi": {"Vzz_1e21_V_per_m2": 3.21, "asymmetry": 0.31, "Vzz_axis": "along c (towards a neighbouring Sc)", "isotope": "209Bi", "quadrupole_coupling_size_MHz": 32.7, "highest_NQR_line_MHz": 5.41}}}, "structure": {"cell": {"a": 4.31, "c": 14.97}, "sites": [["Sc", "4e", 0, 0, 0.1501], ["Ti", "4c", 0, 0.5, 0], ["C", "2a", 0, 0, 0], ["Bi", "4e", 0, 0, 0.3556]], "relaxed_in": "r²SCAN", "starting_structure": "a calculated one from the Alexandria database"}, "ground_state": {"method": "r²SCAN", "program": "dft", "energy_above_hull_meV_per_atom": 88, "magnetic_order": "antiferromagnetic"}, "notes_on_the_results": {"notes": ["By Löwdin's projections, Bi's p orbital along the axis of Vzz holds 1.34 electrons, and the two across it 1.33 each on average. These counts move charge from anions to cations, so they compare only between sites with like neighbours, and to about 0.03 electron. In our tests an imbalance of under 0.2 electron followed the gradient poorly.", "At Sc, Ti and C, a coarser mesh of k-points may change the gradient by up to a quarter, or by 0.04 × 10²¹ V/m² where it is small.", "The remaining notes are on the crystal's structure and ground state.", "Only some starts reach its moments, and DFT often gives such a metal moments that the real one lacks, so this one's may not be real."]}, "run_times": {"this_property": ["r²SCAN single point with electric field gradients, 2 runs (14 atoms, spin-polarised, 800 eV cutoff): 76 s (320 k-points) and 2.9 min (864 k-points) on 16 vCPUs (AMD EPYC).", "r²SCAN single point (14 atoms, 400 k-points, spin-polarised): 71 s on 16 vCPUs (AMD EPYC).", "Together these used 85 vCPU-minutes."]}}